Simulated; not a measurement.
{"formula": "Cs2CoS2", "space_group": "Ibam", "property": "altermagnetism and spin splitting", "method": {"name": "r²SCAN+rVV10", "program": "dft", "known_error": "Its classing of a given order agreed with a second analysis for all 137 antiferromagnets in our tests, so it is as sure as the calculated order and structure."}, "notes": ["The remaining notes are on the crystal's structure and ground state.", "Without a U, the gap in r²SCAN+rVV10 of a compound with moments on an open d shell can be several times too narrow.", "r²SCAN+rVV10 can choose the wrong magnetic order, or give one to a crystal that really has none."], "structure": {"cell": {"a": 7.165, "b": 13.72, "c": 6.248}, "sites": [["Cs", "8j", 0.163, 0.3493, 0], ["Co", "4a", 0, 0, 0.25], ["S", "8j", 0.1666, 0.0908, 0]], "relaxed_in": "r²SCAN+rVV10", "starting_structure": "a calculated one from the Materials Project"}, "values": {"is_altermagnet": false, "largest_spin_moment_within_a_sphere_μB": 2.27}, "ground_state": {"method": "r²SCAN+rVV10", "program": "dft", "energy_above_hull_meV_per_atom": 0, "magnetic_order": "antiferromagnetic"}, "notes_on_the_results": {"notes": ["In the calculated order, spins are opposed in all of the Co–Co pairs at 3.12 Å. The real crystal's pattern can be another.", "It isn't an altermagnet, since a translation takes one spin's atoms to the other's, which makes the two spins' bands the same at every k-point. None of the orders that were searched is one."]}}